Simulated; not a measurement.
{"formula": "MnAsO4·H2O", "space_group": "C2/c", "property": "relaxed structure and formation energy", "method": {"name": "r²SCAN+U (U = 1.7 eV on Mn)", "program": "dft", "known_error": "On oxides and halides with a U in our tests, it missed measured formation enthalpies by 0.03 eV per atom and volumes by 1% on average. Its competing phases and elements may have used any of our builds. Put on one zero, their energies agreed within 0.13 meV per atom in nine of ten, but about one magnetic run in fifty ended in another state."}, "notes": ["A learned potential took the relaxation's first steps, and DFT finished it. No distortion of lower symmetry was looked for, except any that an order of spins or orbitals brings, so the crystal may be unstable against one.", "The hull is built from a list of measured and predicted phases of these elements, in the same method. Most of those were relaxed by a learned potential and then loosely by DFT, which in a few left the potential's cell as it was.", "The energies of the metals with a U, and of O₂, F₂ and Cl₂, each have a shift that is fitted to measured formation enthalpies.", "The formation energy leaves out zero-point energy, which matters with so much hydrogen.", "A label such as O1 counts that element's sites, in the structure's order.", "Our list of phases has no other structure of this formula, so none was compared.", "Its gap is called direct or indirect in the zone of the magnetic cell, which is twice as large as the crystal's primitive cell and folds its bands.", "In our tests on oxides, the gap in r²SCAN with a U missed measured ones by 0.5 eV on average, and was about as often too wide as too narrow.", "r²SCAN+U can choose the wrong magnetic order, or give one to a crystal that really has none."], "caution": "Some of these results are doubtful; see the notes after them.", "structure": {"cell": {"a": 6.995, "b": 7.906, "c": 7.485, "beta": 111.78}, "sites": [["Mn", "4c", 0.25, 0.25, 0], ["H", "8f", 0.0827, 0.0324, 0.7004], ["As", "4e", 0, 0.4303, 0.25], ["O", "4e", 0, 0.8932, 0.25], ["O", "8f", 0.0278, 0.3089, 0.077], ["O", "8f", 0.2154, 0.4505, 0.8462]], "relaxed_in": "r²SCAN+U (U = 1.7 eV on Mn)", "before_relaxation": {"source": "a calculated one from the Materials Project", "space_group": "C2/c", "cell": {"a": 7.054, "b": 8.07, "c": 7.621, "beta": 111.43}, "sites": [["Mn", "4c", 0.25, 0.25, 0], ["H", "8f", 0.0844, 0.0348, 0.7018], ["As", "4e", 0, 0.4323, 0.25], ["O", "4e", 0, 0.8912, 0.25], ["O", "8f", 0.0269, 0.3097, 0.077], ["O", "8f", 0.2183, 0.4496, 0.8451]]}}, "values": {"formation_energy_eV_per_atom": -1.52, "energy_above_hull_meV_per_atom": 0, "band_gap_eV": 2.24, "gap_is_direct": false, "least_direct_gap_eV": 2.3, "density_g_per_cm3": 3.66, "volume_Å3_per_atom": 10.68, "magnetic_order": "antiferromagnetic", "kind_of_order_is_decided_in_this_method": true, "net_moment_μB_per_formula_unit": 0.0, "dimensions_of_bonding": 3, "is_polar": false, "nearest_neighbours_Å": {"H–O": 0.99, "As–O": 1.68, "Mn–O": 1.91}, "neighbours": {"Mn": "6 O (2 at 1.91, 2 at 1.92 and 2 at 2.33 Å) [MnO₆ octahedron, uneven bonds, angles 85 to 95°]", "H": "1 O at 0.99 Å, facing 1 O at 1.70 Å (O–H···O 161°)", "As": "4 O (2 at 1.68 and 2 at 1.69 Å) [AsO₄ tetrahedron]", "O1": "2 H at 0.99 Å (107° apart) and 2 Mn at 2.33 Å (Mn–O–Mn 122°)", "O2": "1 As at 1.68 Å and 1 Mn at 1.91 Å (As–O–Mn 136°)", "O3": "1 As at 1.69 Å and 1 Mn at 1.92 Å (As–O–Mn 127°)"}, "lowest_mixture_of_other_formulas": [{"formula": "MnAsO4", "space_group": "P2_1/c", "share_of_atoms": 0.667, "formation_energy_eV_per_atom": -1.692, "structure_is_from": "the Materials Project"}, {"formula": "H2O", "space_group": "Cmc2_1", "share_of_atoms": 0.333, "formation_energy_eV_per_atom": -1.094, "structure_is_from": "the Materials Project"}], "energy_above_that_mixture_meV_per_atom": -27}, "measured": ["Measured: volume 9.94 Å³/atom (4 K, diffraction)."], "notes_on_the_results": {"notes": ["Through its 6 O, Mn shares corners with 2 Mn (Mn–O–Mn 122°) and 4 As. Through its 4 O, As shares corners with 4 Mn.", "The formation energy is relative to Mn's fitted energy, H₂ molecules, black As (not its usual form) and O₂'s fitted energy.", "The relaxed crystal is itself among the listed phases, and the Materials Project or the COD lists a sample in its space group.", "Occupations of the d shells' natural orbitals, out of 1 for each spin, with U = 1.7 eV on Mn: Mn, majority 1.00, 0.99 × 2, 0.98, 0.43 and minority 0.24, 0.12, 0.09, 0.06, 0.05.", "The electrons with a U may settle in several states, and this is the lowest that a search found in this cell."]}, "run_times": {"relaxation_and_ground_state": ["The learned potential PET-OMat, first guess at the structure, which DFT may not use (18 atoms): 9 s on 4 vCPUs (AMD EPYC).", "r²SCAN+U single point, 11 runs (spin-polarised): from 9 s (18 atoms, 32 k-points, light settings) to 17 s (36 atoms, 16 k-points, light settings) on 4 vCPUs (AMD EPYC), summing to 2.4 min.", "r²SCAN+U single point, 7 runs (spin-polarised): from 9 s (36 atoms, 21 k-points, light settings) to 22 s (36 atoms, 120 k-points) on 16 vCPUs (AMD EPYC), summing to 97 s.", "r²SCAN+U search for the lowest filling of the orbitals, 2 runs (spin-polarised, light settings): 15 s (18 atoms, 12 k-points) and 15 s (36 atoms, 8 k-points) on 4 vCPUs (AMD EPYC).", "r²SCAN+U relaxation (18 atoms, 45 k-points, spin-polarised, 7 steps): 12 s on 16 vCPUs (AMD EPYC).", "r²SCAN+U single point with band energies, 3 runs (36 atoms, 120 k-points, spin-polarised): from 21 s (bands at 17 k-points) to 43 s (bands at 85 k-points) on 16 vCPUs (AMD EPYC), summing to 90 s.", "Together these used 65 vCPU-minutes."]}}